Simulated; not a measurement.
{"series": "Responses to fields and strains: ZrO2 with n Ba on cation sites and n anion vacancies, in a cell of 32 formula units, as a (001) film at 0% strain", "what_changes": "the number n", "about": "These values are gathered from the members' own records, and the series may have further members that aren't given here. A pair of members is compared in the methods that have both. The methods disagree on it if two put it in opposite orders, each by more than any stated margin, and it's otherwise too close to tell if one is within that margin. Signs are counted likewise. A percentage is null where the mean size is within the margin. Agreement between methods doesn't show that they're right.", "quantities": [{"quantity": "the polar phase's static permittivity normal to the film", "methods_and_checks": ["DFT, for one domain at 0 K, from structures that the learned potential PET-MAD proposed. Each functional has its own relaxations. Against measurements, the static permittivity of stress-free cells in r²SCAN+rVV10 had errors of −31 to +145% (8 values) in HfO2 and its alloys and −11 to +27% (6 values) in ZrO2 and its alloys."], "members": [{"member": "n = 0 (Zr32O64)", "r²SCAN+rVV10": 26.7, "r²SCAN": 27.6, "PBEsol": 27.4, "LDA": 25.5}, {"member": "n = 1 (Zr31BaO63)", "r²SCAN+rVV10": 27.7, "r²SCAN": 28.6, "PBEsol": 28.5, "LDA": 26.8}, {"member": "n = 2 (Zr30Ba2O62)", "r²SCAN+rVV10": 29.1, "r²SCAN": 30.5, "PBEsol": 30.3, "LDA": 28.3}], "agreement": {"margin": 0.3, "all methods": {"on_each_member's_sign": {"agree": 3, "disagree": 0}, "on_each_pair's_order": {"agree": 3, "disagree": 0}}, "r²SCAN against r²SCAN+rVV10": {"on_each_member's_sign": {"agree": 3, "disagree": 0}, "on_each_pair's_order": {"agree": 3, "disagree": 0}, "mean_difference": 1.07, "mean_absolute_difference_as_percent_of_the_mean_size": 3.8, "mean_absolute_difference_in_changes_between_members_as_percent_of_their_mean_size": 20.8}, "PBEsol against r²SCAN+rVV10": {"on_each_member's_sign": {"agree": 3, "disagree": 0}, "on_each_pair's_order": {"agree": 3, "disagree": 0}, "mean_difference": 0.9, "mean_absolute_difference_as_percent_of_the_mean_size": 3.2, "mean_absolute_difference_in_changes_between_members_as_percent_of_their_mean_size": 20.8}, "LDA against r²SCAN+rVV10": {"on_each_member's_sign": {"agree": 3, "disagree": 0}, "on_each_pair's_order": {"agree": 3, "disagree": 0}, "mean_difference": -0.967, "mean_absolute_difference_as_percent_of_the_mean_size": 3.5, "mean_absolute_difference_in_changes_between_members_as_percent_of_their_mean_size": 16.7}}}, {"quantity": "the polar phase's e33, in C/m²", "methods_and_checks": ["DFT, for one domain at 0 K, from structures that the learned potential PET-MAD proposed. Each functional has its own relaxations. Signs are for an axis along the polarisation, as counted from the fluorite structure. This quantity wasn't checked against measurements in HfO2 or ZrO2."], "members": [{"member": "n = 0 (Zr32O64)", "r²SCAN+rVV10": -1.66, "r²SCAN": -1.49, "PBEsol": -1.57, "LDA": -1.78}, {"member": "n = 1 (Zr31BaO63)", "r²SCAN+rVV10": -1.61, "r²SCAN": -1.42, "PBEsol": -1.52, "LDA": -1.81}, {"member": "n = 2 (Zr30Ba2O62)", "r²SCAN": -1.55, "PBEsol": -1.67, "LDA": -1.95}]}, {"quantity": "the polar phase's d33 with its plane clamped, in pm/V", "methods_and_checks": ["DFT, for one domain at 0 K, from structures that the learned potential PET-MAD proposed. Each functional has its own relaxations. Signs are for an axis along the polarisation, as counted from the fluorite structure. This quantity wasn't checked against measurements in HfO2 or ZrO2."], "members": [{"member": "n = 0 (Zr32O64)", "r²SCAN+rVV10": -4.42, "r²SCAN": -3.91, "PBEsol": -4.3, "LDA": -4.77}, {"member": "n = 1 (Zr31BaO63)", "r²SCAN+rVV10": -4.6, "r²SCAN": -4.01, "PBEsol": -4.48, "LDA": -5.18}, {"member": "n = 2 (Zr30Ba2O62)", "r²SCAN": -4.94, "PBEsol": -5.48, "LDA": -6.18}]}, {"quantity": "the tetragonal phase's static permittivity normal to the film, with its fourfold axis in the film's plane", "methods_and_checks": ["DFT, for one domain at 0 K, from structures that the learned potential PET-MAD proposed. Each functional has its own relaxations. Against measurements, the static permittivity of stress-free cells in r²SCAN+rVV10 had errors of −31 to +145% (8 values) in HfO2 and its alloys and −11 to +27% (6 values) in ZrO2 and its alloys."], "members": [{"member": "n = 0 (Zr32O64)", "r²SCAN+rVV10": 69.7, "r²SCAN": 81.7, "PBEsol": 76.4, "LDA": 58.3}, {"member": "n = 1 (Zr31BaO63)", "note": "In r²SCAN and PBEsol the tetragonal cell has distorted with the cell's own period, and only 44 to 77% of the Hf and Zr that could have eight bonds keep them. That can halve its permittivity. The tetragonal phase's ions don't respond linearly to fields of ±1 MV/cm in r²SCAN+rVV10, so its linear values may hold only for much smaller ones. The tetragonal phase's atoms moved further after its cell was relaxed, which leaves a stress of 0.4 GPa in PBEsol.", "r²SCAN+rVV10": 66.5, "r²SCAN": 44.9, "PBEsol": 58.0, "LDA": 59.3}], "agreement": {"margin": 0.6, "all methods": {"on_each_member's_sign": {"agree": 2, "disagree": 0}, "on_each_pair's_order": {"agree": 0, "disagree": 1}}, "r²SCAN against r²SCAN+rVV10": {"on_each_member's_sign": {"agree": 2, "disagree": 0}, "on_each_pair's_order": {"agree": 1, "disagree": 0}, "mean_difference": -4.8, "mean_absolute_difference_as_percent_of_the_mean_size": 24.7, "mean_absolute_difference_in_changes_between_members_as_percent_of_their_mean_size": 1050.0}, "PBEsol against r²SCAN+rVV10": {"on_each_member's_sign": {"agree": 2, "disagree": 0}, "on_each_pair's_order": {"agree": 1, "disagree": 0}, "mean_difference": -0.9, "mean_absolute_difference_as_percent_of_the_mean_size": 11.2, "mean_absolute_difference_in_changes_between_members_as_percent_of_their_mean_size": 475.0}, "LDA against r²SCAN+rVV10": {"on_each_member's_sign": {"agree": 2, "disagree": 0}, "on_each_pair's_order": {"agree": 0, "disagree": 1}, "mean_difference": -9.3, "mean_absolute_difference_as_percent_of_the_mean_size": 13.7, "mean_absolute_difference_in_changes_between_members_as_percent_of_their_mean_size": 131.2}}}, {"quantity": "the monoclinic phase's static permittivity normal to the film, with its long axis (when stress-free) along the film's normal and its twofold axis in the film's plane", "methods_and_checks": ["DFT, for one domain at 0 K, from structures that the learned potential PET-MAD proposed. Each functional has its own relaxations. Against measurements, the static permittivity of stress-free cells in r²SCAN+rVV10 had errors of −31 to +145% (8 values) in HfO2 and its alloys and −11 to +27% (6 values) in ZrO2 and its alloys."], "members": [{"member": "n = 0 (Zr32O64)", "r²SCAN+rVV10": 16.4, "r²SCAN": 16.8, "PBEsol": 17.0, "LDA": 16.0}, {"member": "n = 1 (Zr31BaO63)", "r²SCAN+rVV10": 17.0, "r²SCAN": 17.5, "PBEsol": 17.6, "LDA": 16.5}, {"member": "n = 2 (Zr30Ba2O62)", "r²SCAN+rVV10": 17.5, "r²SCAN": 18.1, "PBEsol": 18.1, "LDA": 16.9}], "agreement": {"margin": 0.2, "all methods": {"on_each_member's_sign": {"agree": 3, "disagree": 0}, "on_each_pair's_order": {"agree": 3, "disagree": 0}}, "r²SCAN against r²SCAN+rVV10": {"on_each_member's_sign": {"agree": 3, "disagree": 0}, "on_each_pair's_order": {"agree": 3, "disagree": 0}, "mean_difference": 0.5, "mean_absolute_difference_as_percent_of_the_mean_size": 2.9, "mean_absolute_difference_in_changes_between_members_as_percent_of_their_mean_size": 18.2}, "PBEsol against r²SCAN+rVV10": {"on_each_member's_sign": {"agree": 3, "disagree": 0}, "on_each_pair's_order": {"agree": 3, "disagree": 0}, "mean_difference": 0.6, "mean_absolute_difference_as_percent_of_the_mean_size": 3.5, "mean_absolute_difference_in_changes_between_members_as_percent_of_their_mean_size": 0.0}, "LDA against r²SCAN+rVV10": {"on_each_member's_sign": {"agree": 3, "disagree": 0}, "on_each_pair's_order": {"agree": 3, "disagree": 0}, "mean_difference": -0.5, "mean_absolute_difference_as_percent_of_the_mean_size": 2.9, "mean_absolute_difference_in_changes_between_members_as_percent_of_their_mean_size": 18.2}}}]}